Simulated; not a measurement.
{"formula": "Y6Mg5Sn", "space_group": "Cmmm", "property": "relaxed structure and formation energy", "method": {"name": "r²SCAN", "program": "dft", "known_error": "On alloys and other crystals with few anions or none in our tests, it missed measured formation enthalpies by 0.05 eV per atom and volumes by 1.5% on average. Its competing phases and elements may have used one too. Put on one zero, their energies agreed within 0.13 meV per atom in nine of ten, but about one magnetic run in fifty ended in another state."}, "notes": ["A learned potential took the relaxation's first steps, and DFT finished it. No distortion of lower symmetry was looked for, except any that an order of spins or orbitals brings, so the crystal may be unstable against one.", "The values with spin–orbit coupling rest on a further run, with no atom moved. All the others leave it out.", "The hull is built from a list of measured and predicted phases of these elements, in the same method. Most of those were relaxed by a learned potential and then loosely by DFT, which in a few left the potential's cell as it was.", "In our tests the cohesive energies of 22 transition metals missed by 0.4 eV per atom on average, and a compound carries its elements' errors in proportion.", "The states at the Fermi level are averaged over about 0.1 eV.", "A label such as Y1 counts that element's sites, in the structure's order.", "The formation energy is relative to hcp Y (ferromagnetic in r²SCAN, unlike the real metal; the moments lower that metal by about 40 meV per Y atom), hcp Mg and grey Sn.", "Our list of phases has no other structure of this formula, so none was compared.", "r²SCAN puts grey tin, the reference for Sn, about 0.1 eV per atom too far below white tin, the metal (against the real difference in Mehl et al., arXiv:2010.07168). So a metal's formation energy can be about 0.1 eV too high for each Sn atom, as our fit to measured intermetallics also finds, with a wide scatter. That changes its energy above the hull only where elemental Sn is a competing phase."], "structure": {"cell": {"a": 5.368, "b": 16.14, "c": 7.534}, "sites": [["Y", "4k", 0, 0, 0.2525], ["Y", "8n", 0, 0.3339, 0.2493], ["Mg", "2b", 0.5, 0, 0], ["Mg", "4i", 0, 0.166, 0], ["Mg", "4j", 0, 0.173, 0.5], ["Sn", "2c", 0.5, 0, 0.5]], "relaxed_in": "r²SCAN", "before_relaxation": {"source": "a calculated one from the Alexandria database", "space_group": "Cmmm", "cell": {"a": 5.365, "b": 16.133, "c": 7.518}, "sites": [["Y", "4k", 0, 0, 0.2516], ["Y", "8n", 0, 0.334, 0.2487], ["Mg", "2b", 0.5, 0, 0], ["Mg", "4i", 0, 0.1665, 0], ["Mg", "4j", 0, 0.1728, 0.5], ["Sn", "2c", 0.5, 0, 0.5]]}}, "values": {"formation_energy_eV_per_atom": -0.254, "energy_above_hull_meV_per_atom": 25, "cohesive_energy_eV_per_atom": 3.3, "band_gap_eV": 0.0, "states_at_fermi_level_per_eV_per_atom": 0.88, "unenhanced_sommerfeld_coefficient_mJ_per_K2_per_mol_of_atoms": 2.08, "density_g_per_cm3": 3.94, "volume_Å3_per_atom": 27.2, "magnetic_order": "none", "formation_energy_with_spin_orbit_eV_per_atom": -0.254, "band_gap_with_spin_orbit_eV": 0.0, "states_at_fermi_level_with_spin_orbit_per_eV_per_atom": 0.88, "dimensions_of_bonding": 3, "is_polar": false, "nearest_neighbours_Å": {"Y–Mg": 3.21, "Y–Sn": 3.27}, "neighbours": {"Y1": "2 Sn at 3.27 Å, 6 Mg (4 at 3.29 and 2 at 3.36 Å) and 6 Y (1 at 3.73, 4 at 3.79 and 1 at 3.80 Å)", "Y2": "7 Mg at 3.21 to 3.30 Å, 1 Sn at 3.28 Å and 6 Y at 3.76 to 3.81 Å", "Mg1": "8 Y (4 at 3.27 and 4 at 3.29 Å)", "Mg2": "8 Y (4 at 3.28, 2 at 3.29 and 2 at 3.30 Å)", "Mg3": "8 Y (2 at 3.21, 4 at 3.28 and 2 at 3.36 Å) and 4 Mg (2 at 3.66 and 2 at 3.77 Å)", "Sn": "8 Y (4 at 3.27 and 4 at 3.28 Å)"}, "shortest_distances_of_other_pairs_Å": {"Mg–Sn": 3.77}, "lowest_mixture_of_other_formulas": [{"formula": "YMg", "space_group": "Pm-3m", "share_of_atoms": 0.611, "formation_energy_eV_per_atom": -0.112, "structure_is_from": "the Materials Project"}, {"formula": "Y5Sn3", "space_group": "P6_3/mcm", "share_of_atoms": 0.222, "formation_energy_eV_per_atom": -0.866, "structure_is_from": "the Materials Project"}, {"formula": "YMg2", "space_group": "P6_3/mmc", "share_of_atoms": 0.167, "formation_energy_eV_per_atom": -0.108, "structure_is_from": "the Materials Project"}], "energy_above_that_mixture_meV_per_atom": 25}, "notes_on_the_results": {"notes": ["The relaxed crystal is itself among the listed phases, one from Alexandria.", "No lower state came from starting with parallel or opposed spins."]}, "run_times": {"relaxation_and_ground_state": ["The learned potential PET-MAD, first guess at the structure, which DFT may not use (12 atoms): 18 s on 4 vCPUs (Intel Xeon).", "r²SCAN single point, 8 runs (12 atoms): from 16 s (120 k-points, light settings) to 79 s (120 k-points, spin-polarised, light settings) on 4 vCPUs (AMD EPYC), summing to 5.5 min.", "r²SCAN single point, 3 runs (12 atoms): from 7 s (270 k-points) to 30 s (120 k-points, spin-polarised, light settings) on 16 vCPUs (AMD EPYC), summing to 53 s.", "r²SCAN relaxation (12 atoms, 144 k-points, 5 steps): 15 s on 16 vCPUs (AMD EPYC).", "r²SCAN single point with band energies (12 atoms, 144 k-points, bands at 116 k-points): 12 s on 16 vCPUs (AMD EPYC).", "r²SCAN single point with density of states (12 atoms, 72 k-points, 576-point k-mesh for the density of states): 11 s on 16 vCPUs (AMD EPYC).", "r²SCAN+SOC single point with density of states (12 atoms, 72 k-points, 576-point k-mesh for the density of states): 34 s on 16 vCPUs (AMD EPYC).", "Together these used 57 vCPU-minutes."]}}